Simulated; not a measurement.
{"formula": "CaCuP2", "space_group": "Fmm2", "property": "Bader charges", "method": {"name": "r²SCAN, with Bader's analysis of the density", "program": "our DFT code", "known_error": "In our tests on over 100 crystals, our DFT code's and VASP's mean charges of an element differed by 0.01 e in the median, and by about 0.3 e at most, in perchlorates, where our DFT code's match a calculation with all the electrons."}, "notes": ["Sites are numbered by element in the order of the structure's list, and are given only where an element's atoms differ by 0.05 e or more.", "A Bader charge is not an oxidation state: in a salt it's usually smaller, and in an alloy it also counts how the atoms share the space.", "Our own script averages the atoms' charges, and gives any maximum of the density on a bond between two like atoms of a non-metal or metalloid to those atoms.", "Electrons between the atoms, as in an electride, count as an atom's unless the density has a maximum there."], "values": {"mean_charges_e": {"Ca": 1.43, "Cu": 0.24, "P": -0.83}, "charges_of_unlike_sites_e": {"P1": -1.11, "P2": -0.55}, "mean_basin_volumes_Å3": {"Ca": 13.3, "Cu": 12.0, "P": 23.3}}, "structure": {"cell": {"a": 5.306, "b": 20.73, "c": 5.224}, "sites": [["Ca", "8c", 0, 0.1164, 0], ["Cu", "8b", 0.25, 0.25, 0.2486], ["P", "8c", 0, 0.1813, 0.4987], ["P", "8d", 0.2065, 0, 0.7186]], "relaxed_in": "r²SCAN", "starting_structure": "a calculated one from the Alexandria database"}, "ground_state": {"method": "r²SCAN", "program": "our DFT code", "energy_above_hull_meV_per_atom": 97, "magnetic_order": "none"}, "run_times": {"this_property": ["Our DFT code, r²SCAN single point with Bader charges (8 atoms, 675 k-points): 85 s on 4 vCPUs (Intel Xeon)."]}}